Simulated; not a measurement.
{"formula": "K2Co(OH)6", "space_group": "R-3", "property": "refractive index and optical absorption", "method": {"name": "r²SCAN+U by independent particles, moved to HSE06's gap, without excitons, local fields, phonons or spin–orbit coupling", "program": "dft", "known_error": "We have no test on magnets, and in our tests on 54 other crystals with direct gaps over 1.2 eV, it missed the refractive index measured below the gap by 3% on average."}, "notes": ["In a magnet one shift for all transitions is crude, and those within an ion's own shell, which colour many such crystals, are missing.", "The onsets share the error of HSE06's gap. In our tests on 44 magnetic insulators of 3d metals, HSE06 missed the measured gap, mostly an edge of absorption, by 0.7 eV on average, and was usually too wide.", "The remaining notes are on the crystal's structure and ground state.", "In our tests on oxides, the gap in r²SCAN with a U missed measured ones by 0.5 eV on average, and was about as often too wide as too narrow.", "r²SCAN+U can choose the wrong magnetic order, or give one to a crystal that really has none."], "caution": "The crystal's structure or ground state is in some doubt; see the notes after the results.", "values": {"refractive_index_at_long_wavelengths": 1.81, "electronic_permittivity": 3.29, "refractive_index_at_589_nm": 1.88, "refractive_index_at_589_nm_by_polarisation": {"across c": 1.87, "along c": 1.91}, "birefringence_at_long_wavelengths": 0.035, "birefringence_at_589_nm": 0.045, "abbe_number": 16, "onset_of_direct_absorption_at_1_per_μm_eV": 3.74, "onset_above_band_gap_eV": 0.24, "onset_of_direct_absorption_at_10_per_μm_eV": 3.86, "direct_absorption_at_589_nm_per_μm": 0, "efficiency_of_an_ideal_solar_cell_0.5_μm_thick_by_direct_absorption_percent": 0.6}, "structure": {"cell": {"a": 6.35, "c": 12.235}, "sites": [["K", "6c", 0, 0, 0.2879], ["Co", "3a", 0, 0, 0], ["O", "18f", 0.0601, 0.4727, 0.7548], ["H", "18f", 0.0269, 0.586, 0.7944]], "relaxed_in": "r²SCAN+U (U = 2.3 eV on Co)", "starting_structure": "a calculated one from the Open Quantum Materials Database"}, "ground_state": {"method": "r²SCAN+U", "program": "dft", "energy_above_hull_meV_per_atom": 21, "magnetic_order": "antiferromagnetic", "kind_of_order_is_decided_in_this_method": false}, "notes_on_the_results": {"notes": ["Every transition is moved up by 1.32 eV, which makes the least direct gap 3.52 eV, as in HSE06. That is also its band gap, to within 0.02 eV.", "The transition across r²SCAN+U's least direct gap is forbidden or nearly so: its Kane energy 2|p|²/m is under 0.01 eV. The first transition at that point whose mean Kane energy is 1 eV or more lies 1.06 eV higher.", "Some polarisation reaches 1 per μm at 3.56 eV, and at 3.75 eV all of them do, a spread of 0.19 eV. By axis, it is first reached at 3.74 eV across c and 3.56 eV along c. In between, the strongest absorption falls back to 0.04 per μm, at 3.68 eV.", "Up to 11 eV, the mean ε₂, smoothed by 0.1 eV, has 7 peaks, of which the lowest in energy and the most prominent are 4.4 at 4.6 eV, 3.5 at 5.3 eV, 4.2 at 6.3 eV and 1.4 at 9.2 eV.", "The remaining notes are on the crystal's structure and ground state.", "The magnetic order is undecided, since the lowest states are too close to rank with confidence.", "The gap depends on the order: in r²SCAN+U and on the same k-points, another state, with a net moment of 1.0 μB per formula unit, has a gap that is 0.12 eV narrower."]}, "run_times": {"this_property": ["HSE06 single point with band energies (30 atoms, 25 k-points, bands at 4 k-points, spin-polarised): 51 s on 16 vCPUs (Intel Xeon).", "r²SCAN+U single point with independent-particle optics (30 atoms, 200 k-points, 158 bands, k·p interpolation between the k-points, spin-polarised): 2.3 min on 16 vCPUs (Intel Xeon).", "r²SCAN+U single point with independent-particle optics (30 atoms, 200 k-points, 1 k-point for the optics, 49 empty bands, spin-polarised): 15 s on 16 vCPUs (AMD EPYC).", "Together these used 54 vCPU-minutes."]}}